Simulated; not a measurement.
{"formula": "La2O2(SO4)", "space_group": "C2/c", "property": "relaxed structure and ground state", "method": {"name": "BEEF-vdW", "program": "VASP 6.6.1", "in_general": "The crystal is relaxed with density functional theory in VASP, a plane-wave PAW code, using BEEF-vdW, a nonlocal van der Waals functional that was trained on molecules, solids and surfaces, with spin. DFT starts from a learned potential's guess (PET-MAD or PET-OMat) where that lies near the starting structure, and from the starting structure too where the guess goes far. A few collinear magnetic orders are tried wherever a moment survives, and the relaxation keeps the starting symmetry unless such an order lowers it. All this is at 0 K, for perfectly ordered crystals, without zero-point energy, spin–orbit coupling or a Hubbard U. VASP gives the energies, forces and stresses, and our own optimiser moves the atoms and the cell, with the stress corrected for the finite cutoff."}, "structure": {"cell": {"a": 14.526, "b": 4.34, "c": 8.496, "beta": 107.19}, "sites": [["La", "8f", 0.168, 0.0046, 0.0838], ["S", "4e", 0, 0.4393, 0.25], ["O", "8f", 0.0007, 0.2374, 0.3933], ["O", "8f", 0.0888, 0.3701, 0.7936], ["O", "8f", 0.2477, 0.4865, 0.6239]], "relaxed_in": "BEEF-vdW", "starting_structure": "a calculated one from the Materials Project", "before_relaxation": {"space_group": "C2/c", "cell": {"a": 14.371, "b": 4.28, "c": 8.373, "beta": 107.07}, "sites": [["La", "8f", 0.1673, 0.0059, 0.0836], ["S", "4e", 0, 0.442, 0.25], ["O", "8f", 0.0009, 0.2387, 0.3939], ["O", "8f", 0.0887, 0.3661, 0.7932], ["O", "8f", 0.2473, 0.4868, 0.6236]]}}, "values": {"volume_Å3_per_atom": 14.21, "density_g_per_cm3": 5.27, "formation_energy_eV_per_atom": -2.735, "band_gap_eV": 4.42, "least_direct_gap_eV": 4.5, "magnetic_order": "none"}, "notes_on_the_results": {"notes": ["Relaxed La₂O₂(SO₄): space group C2/c, 18 atoms in the primitive cell, 14.21 Å³ per atom, 5.27 g/cm³", "Neighbours: La has 8 O at 2.40 to 2.89 Å [1 more O at 3.42 Å]. S has 4 O (2 at 1.48 and 2 at 1.50 Å). O1 has 1 S at 1.50 Å and 2 La at 2.70 and 2.71 Å. O2 has 1 S at 1.48 Å and 2 La at 2.87 and 2.89 Å. O3 has 4 La at 2.40 to 2.47 Å. The shortest La–La distance is 3.77 Å.", "Formation energy: −2.735 eV per atom, from double hcp La (space group P6_3/mmc), orthorhombic S₈ (space group Fddd) and O₂ molecules.", "Magnetism: no moments survive from a start with parallel spins.", "Band gap (BEEF-vdW): 4.42 eV, indirect, from a point near k = (0.58, 0.31, −0.4) to Γ. The least direct gap is 4.50 eV, at a point near k = (0.24, 0.29, −0.4). Here k is in the reciprocal axes of the conventional cell."]}, "run_times": {"this_calculation": ["VASP, BEEF-vdW single point, 2 runs (18 atoms): 74 s (24 k-points, spin-polarised, light settings) and 1.9 min (96 k-points) on 32 vCPUs (AMD EPYC).", "The learned potential PET-OMat, finite-difference Hessian to precondition DFT's relaxation (18 atoms): 10 s on 4 vCPUs (AMD EPYC).", "VASP, BEEF-vdW relaxation (18 atoms, 24 k-points, 4 steps): 3.5 min on 32 vCPUs (AMD EPYC).", "VASP, BEEF-vdW single point with band energies (18 atoms, 36 k-points, bands at 150 k-points): 8.0 min on 32 vCPUs (AMD EPYC).", "Together these used 7.8 vCPU-hours."]}}